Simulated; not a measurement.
{"material": "amorphous La₆₆Si₂₅Sr₉ oxynitride with 21% N", "family": "amorphous high-κ oxides", "design": {"base": "La", "second": "Sr", "second_percent": 9, "third": "Si", "third_percent": 25, "fourth": null, "fourth_percent": 0, "nitrogen": 21}, "nominal_atomic_percent": {"La": 27.16, "N": 12.36, "O": 46.49, "Si": 10.29, "Sr": 3.7}, "method": "The learned potential PET-MAD-S 1.6 cooled 6 melts of about 99 atoms (starting temperature 3700 to 4400 K) at 82 to 97 K/ps, with its pressure corrected to DFT's, to 45% of their starting temperature, and then to 300 K in a few ps. r²SCAN+rVV10 then relaxed each glass's atoms and volume at 0 K. Springs kept the hot anions from pairing. So fast a quench leaves more disorder than a real glass has, and the composition may really crystallise or unmix. VASP then calculated the cells in r²SCAN+rVV10 at one k-point, without spin. A cell counts as relaxed if no force is over 0.15 eV/Å. A learned potential proposes how the ions follow a strain or a field, and directions in which it slides are pinned. That can leave one cell's modulus a fifth too high. The moduli are Voigt's averages, an upper bound. Neighbours are counted within 1.32 times the cation's usual distance to its three nearest anions, and their means are over the cations. The mean bond length averages each kind of bond's median. The formation energy is from the elements' crystals and molecules, whose runs had their own cutoff and k-meshes, with no correction. The electrons' responses are plain r²SCAN's. The spectrum is of independent electrons on a finer mesh, with the empty bands raised by HSE06's shift. Tauc's line is fitted where α is 30,000 to 200,000 per cm, and no gap is given where it ends well below the cells' lowest transitions. The index is at 633 nm, from ε∞ in a finite field, with that spectrum's dispersion.", "check_against_measurements": {"summary": "Against measurements on dense films and bulk glasses of oxides and oxynitrides, this method's mean error, and its root-mean-square error in a change, were: density 1% low and 5% (45 cases); Young's modulus 18% low and 21% (29 cases); index 1% high and 3% (34 cases); dielectric constant κ 3% low and 37% (76 cases); Tauc gap 13% low and 23% (31 cases, and 1 with no value). Over amorphous materials of all sorts, they were 1% high and 2% for 50 bond lengths, and 1% high and 13% for 53 coordination numbers. No formation energy or thermal conductivity was compared.", "properties": {"density": {"bar": "met", "least_change_taken_as_resolved": "12%"}, "Young's modulus": {"bar": "missed, with an error in a change of 21% (23% among films), against a bar of 11% and 64% for predicting no change", "least_change_taken_as_resolved": "26%"}, "refractive index": {"bar": "missed, with an error in a change of 4.1% among films, against a bar of 3.5% and 19% for predicting no change", "least_change_taken_as_resolved": "7%"}, "dielectric constant κ": {"bar": "missed, with an error in a change of 37% (45% among films), against a bar of 15% and 90% for predicting no change", "least_change_taken_as_resolved": "57%"}, "Tauc gap": {"bar": "missed, with an error in a change of 23%, against a bar of 9% and 39% for predicting no change", "least_change_taken_as_resolved": "26%"}, "mean bond length": {"bar": "missed, with an error in a change of 2.7% among films, against a bar of 2% and 22% for predicting no change", "least_change_taken_as_resolved": "4%"}, "mean coordination number": {"bar": "missed, with an error in a change of 13% (15% among films), against a bar of 10% and 69% for predicting no change", "least_change_taken_as_resolved": "17%"}}}, "known_limit": "In the comparison with measurements, five of nine films with much La or Zr had a calculated κ of 1.6 to 1.8 times the measured one, though two of LaLuO₃ had a third too little. So a rise in κ that comes from adding either may not be real.", "density_g_per_cm3": {"mean": 5.432, "standard_error": 0.054, "cells": 6}, "youngs_modulus_gpa": {"mean": 78.39, "standard_error": 3.239, "cells": 6}, "refractive_index": {"mean": 2.056, "standard_error": 0.013, "cells": 4}, "static_dielectric_constant": {"mean": 20.305, "standard_error": 0.769, "cells": 4}, "tauc_gap_ev": {"mean": 3.674, "standard_error": 0.112, "cells": 4}, "mean_coordination": {"mean": 5.82, "standard_error": 0.063, "cells": 6}, "mean_bond_length_angstrom": {"mean": 2.362, "standard_error": 0.006, "cells": 6}, "formation_energy_ev_per_atom": {"mean": -3.067, "standard_error": 0.013, "cells": 6}, "reuss_lower_bound_on_youngs_modulus_gpa": 71.286, "neighbours": {"La": {"N": {"number": 1.286, "median_distance_angstrom": 2.557}, "O": {"number": 5.112, "median_distance_angstrom": 2.472}}, "N": {"La": {"number": 2.836, "median_distance_angstrom": 2.557}, "Si": {"number": 1.178, "median_distance_angstrom": 1.716}, "Sr": {"number": 0.438, "median_distance_angstrom": 2.719}}, "O": {"La": {"number": 2.982, "median_distance_angstrom": 2.472}, "Si": {"number": 0.572, "median_distance_angstrom": 1.65}, "Sr": {"number": 0.413, "median_distance_angstrom": 2.589}}, "Si": {"N": {"number": 1.41, "median_distance_angstrom": 1.716}, "O": {"number": 2.59, "median_distance_angstrom": 1.65}}, "Sr": {"N": {"number": 1.455, "median_distance_angstrom": 2.719}, "O": {"number": 5.182, "median_distance_angstrom": 2.589}}}, "spectrum": {"note": "Near and below the gap it includes the defect states that so fast a quench leaves.", "photon_energy_ev": [2.7, 3.2, 3.7, 4.2, 4.7, 5.2, 5.7, 6.2, 6.7], "epsilon_2": [0.0, 0.008, 0.057, 0.269, 0.753, 1.408, 2.061, 2.515, 3.236]}, "notes_on_the_results": {"remarks": ["HSE06's highest filled and lowest empty levels at Γ, which may be a defect's, lie 2.97, 3.40, 3.42, 3.88 eV apart in the cells. It puts the six levels on each side of the gap 0.90 eV further apart, on average, than r²SCAN does.", "Tauc's line is fitted to the cells' mean r²SCAN spectrum of independent electrons, raised by that much, where α is 30,000 to 200,000 cm⁻¹. α first reaches 10,000 cm⁻¹ at 4.05 eV and 100,000 cm⁻¹ at 4.85 eV.", "The cells' own indices are 2.061, 2.081, 2.020, 2.059, and those cells' mean density is 5.405 g/cm³."]}, "run_times": ["melt and quench on the learned potential PET-MAD-S 1.6 (with VASP's single points, to correct its pressure), 6 runs (97 to 102 atoms): 8,352 to 12,024 s each on 4 vCPUs (AMD EPYC).", "r²SCAN+rVV10 relaxation in VASP, 6 runs (97 to 102 atoms): 339 to 1,983 s each on 16 vCPUs (AMD EPYC, Intel Xeon).", "r²SCAN response to a field in VASP, 4 runs (97 to 102 atoms): 2,651 to 4,589 s each on 16 vCPUs (AMD EPYC, Intel Xeon).", "r²SCAN+rVV10 force constants in VASP, 4 runs (97 to 102 atoms): 1,047 to 1,506 s each on 16 vCPUs (AMD EPYC, Intel Xeon).", "r²SCAN+rVV10 elastic constants in VASP, 6 runs (97 to 102 atoms): 2,400 to 5,164 s each on 16 vCPUs (AMD EPYC, Intel Xeon).", "HSE06 levels in VASP, 4 runs (97 to 102 atoms): 399 to 513 s each on 16 vCPUs (AMD EPYC, Intel Xeon).", "r²SCAN optical spectrum in VASP, 4 runs (97 to 102 atoms): 1,086 to 2,018 s each on 16 vCPUs (AMD EPYC).", "r²SCAN response to a field in VASP (again, by damped steps, as the Born charges had missed their sum rule) (100 atoms): 3,193 s on 16 vCPUs (Intel Xeon)."]}